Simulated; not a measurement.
{"formula": "LaPtSnSi", "space_group": "P2_1/m", "property": "optical response and colour of a metal", "method": {"name": "r²SCAN", "program": "dft", "known_error": "In our tests on 21 metals, its reflectance near 633 nm missed the measured one by 4 percentage points in the median, but by 19 to 28 in copper, TiN and AuAl₂, and in an earlier test by 38 in VN."}, "notes": ["The spectrum is that of independent particles, without local fields or spin–orbit coupling. The free electrons' damping isn't calculated, but taken as 0.1 eV. The transitions between bands are smeared by 0.1 eV, and their lifetimes, which would smooth peaks and dips, are left out.", "A reflectance is a flat surface's at normal incidence, and the colour is that of its mirror reflection in daylight. They and ε are means over polarisations. The film is free-standing and has that mean ε, and the sunlight is AM1.5G. The sphere is far smaller than the wavelength, and a value for a range is a mean over photon energy.", "r²SCAN misplaces the f levels of La, so the transitions from or to them are unreliable.", "The lowest plasmon is taken as the first energy at which ε₁ rises through zero with an ε₂ under 2, or under 5 if that zero is sharp. The strongest peak of energy loss can lie far higher. Over 8 eV ε₁ often grazes zero, so the plasmon can be many eV wide, and another zero could have counted. Its energy hasn't been tested against measurement."], "values": {"unscreened_plasma_energy_of_free_electrons_eV": 4.2, "least_unscreened_plasma_energy_over_polarisations_eV": 3.15, "polarisation_of_plasmon_and_onset": "in the direction in which the crystal conducts best", "lowest_plasmon_eV": 14.96, "interband_onset_eV": null, "reflectance_percent": {"450 nm": 47, "550 nm": 48, "633 nm": 47, "650 nm": 47}, "permittivity_at_633_nm": {"ε1": 4.7, "ε2": 17}, "interband_ε2": {"0.5 eV": 35, "0.75 eV": 20, "1 eV": 19, "1.25 eV": 19, "1.5 eV": 17, "2 eV": 17, "3 eV": 14, "5 eV": 7.9}, "colour_CIELAB": {"L*": 75, "a*": -2, "b*": 1, "C*": 2}, "sunlight_absorbed_by_an_opaque_piece_percent": 48, "daylight_through_a_10_nm_film_percent": 25, "width_of_hyperbolic_range_eV": 0.0, "absorption_of_a_small_sphere_in_water_um2_per_um3": {"400 to 700 nm": 15, "700 to 1350 nm": 6.9}, "mean_interband_ε2_from_800_to_2500_nm": 20}, "structure": {"cell": {"a": 4.425, "b": 4.469, "c": 9.352, "beta": 102.54}, "sites": [["La", "2e", 0.1355, 0.25, 0.2411], ["Pt", "2e", 0.3068, 0.25, 0.6154], ["Sn", "2e", 0.41, 0.25, 0.9097], ["Si", "2e", 0.7537, 0.25, 0.4986]], "relaxed_in": "r²SCAN", "starting_structure": "a guess, made by putting other elements into another crystal's structure, and relaxing or resizing it with learned potentials"}, "ground_state": {"method": "r²SCAN", "program": "dft", "energy_above_hull_meV_per_atom": 0, "magnetic_order": "none"}, "notes_on_the_results": {"notes": ["The free electrons' plasma energy is 4.20 eV (4.7 along a, 4.6 along b and 3.2 perpendicular to the ab plane). The plasmon is given for light polarised in the direction in which the crystal conducts best. That polarisation's ε₁ first rises through zero at 1.52 eV, but with an ε₂ of 16 that is too damped to count as a plasmon. The lowest zero that is sharp, or has little loss, is the plasmon at 14.96 eV.", "For light polarised in the direction in which the crystal conducts best, the ε₂ of the transitions between bands is already over 1 at 0.3 eV, the lowest energy that is looked at, so no onset is given. A clear window, in which it stays under 1 just above the plasmon, is looked for only where the plasmon lies under 5 eV.", "At 633 nm, depending on the polarisation, the reflectance runs from 44 to 52%, a contrast of 8 points.", "The absorption of a small sphere of it in water has no strong, clear peak between 0.5 and 5 eV, but rises to 58 μm² per μm³ by 5 eV. The sphere's plasmon needs ε₁ near −3.5 and a small ε₂.", "From 3.71 eV to 5.40 eV, ε₁ is negative for one polarisation and positive for another, and that is the widest of several such stretches. But to count as hyperbolic it has to be larger in size than ε₂ in both, and no such range is 0.05 eV wide. Within that stretch it comes nearest at 5.12 eV, where ε is −2.8 + 7.4i nearly perpendicular to the ab plane and 1.8 + 7.9i at 5° from a."]}, "run_times": {"this_property": ["r²SCAN single point with independent-particle optics (8 atoms, 352 k-points, 86 empty bands): 37 min on 4 vCPUs (AMD EPYC)."]}}